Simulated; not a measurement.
{"formula": "MgAg7Zn5", "space_group": "Imm2", "property": "relaxed structure and formation energy", "method": {"name": "r²SCAN", "program": "dft", "known_error": "On alloys and other crystals with few anions or none in our tests, it missed measured formation enthalpies by 0.05 eV per atom and volumes by 1.5% on average. Its competing phases and elements may have used any of our builds. Put on one zero, their energies agreed within 0.13 meV per atom in nine of ten, but about one magnetic run in fifty ended in another state."}, "notes": ["A learned potential took the relaxation's first steps, and DFT finished it. No distortion of lower symmetry was looked for, except any that an order of spins or orbitals brings, so the crystal may be unstable against one.", "The hull is built from a list of measured and predicted phases of these elements, in the same method. Most of those were relaxed by a learned potential and then loosely by DFT, which in a few left the potential's cell as it was.", "In our tests the cohesive energies of 22 transition metals missed by 0.4 eV per atom on average, and a compound carries its elements' errors in proportion.", "The states at the Fermi level are averaged over about 0.1 eV.", "A label such as Ag1 counts that element's sites, in the structure's order.", "The formation energy is relative to hcp Mg, fcc Ag and hcp Zn.", "Our list of phases has no other structure of this formula, so none was compared."], "values": {"formation_energy_eV_per_atom": -0.049, "energy_above_hull_meV_per_atom": 27, "cohesive_energy_eV_per_atom": 2.29, "band_gap_eV": 0.0, "states_at_fermi_level_per_eV_per_atom": 0.29, "unenhanced_sommerfeld_coefficient_mJ_per_K2_per_mol_of_atoms": 0.69, "density_g_per_cm3": 8.53, "volume_Å3_per_atom": 16.57, "magnetic_order": "none", "dimensions_of_bonding": 3, "is_polar": true, "nearest_neighbours_Å": {"Zn–Zn": 2.54, "Ag–Zn": 2.64, "Ag–Ag": 2.77, "Mg–Ag": 3.12}, "neighbours": {"Mg": "10 Ag at 3.12 to 3.24 Å and 10 Zn (2 at 3.33, 4 at 3.45 and 4 at 3.53 Å)", "Ag1": "9 Ag at 2.79 to 3.21 Å, 4 Zn at 2.81 Å and 1 Mg at 3.23 Å", "Ag2": "6 Zn (4 at 2.73 and 2 at 2.77 Å), 7 Ag (1 at 2.79, 2 at 3.14 and 4 at 3.25 Å) and 1 Mg at 3.24 Å", "Ag3": "4 Zn at 2.64 Å, 6 Ag (2 at 2.77, 2 at 2.83 and 2 at 2.95 Å) and 2 Mg at 3.23 Å [distorted icosahedron]", "Ag4": "5 Zn (2 at 2.66, 2 at 2.71 and 1 at 2.72 Å), 5 Ag at 2.77 to 3.14 Å and 2 Mg at 3.12 Å [distorted icosahedron]", "Ag5": "5 Zn (2 at 2.76, 2 at 2.81 and 1 at 2.91 Å), 8 Ag at 2.82 to 3.25 Å and 1 Mg at 3.15 Å", "Zn1": "4 Zn at 2.61 Å, 6 Ag (2 at 2.72, 2 at 2.77 and 2 at 2.91 Å) and 2 Mg at 3.33 Å [distorted icosahedron]", "Zn2": "3 Zn (1 at 2.54, 1 at 2.55 and 1 at 2.61 Å), 7 Ag at 2.64 to 2.81 Å and 2 Mg at 3.45 and 3.53 Å [distorted icosahedron]"}, "lowest_mixture_of_other_formulas": [{"formula": "Ag6Zn7", "space_group": "R-3m", "share_of_atoms": 0.698, "formation_energy_eV_per_atom": -0.052, "structure_is_from": "Alexandria"}, {"formula": "MgAg3", "space_group": "Cmcm", "share_of_atoms": 0.284, "formation_energy_eV_per_atom": -0.13, "structure_is_by_analogy": true}, {"formula": "Mg2AgZn3", "space_group": "R-3m", "share_of_atoms": 0.017, "formation_energy_eV_per_atom": -0.176, "structure_is_from": "Alexandria"}], "energy_above_that_mixture_meV_per_atom": 27}, "structure": {"cell": {"a": 5.092, "b": 9.129, "c": 9.266}, "sites": [["Mg", "2a", 0, 0, 0], ["Ag", "2a", 0, 0, 0.3485], ["Ag", "2a", 0, 0, 0.6501], ["Ag", "2b", 0, 0.5, 0.7145], ["Ag", "4d", 0, 0.3019, 0.4884], ["Ag", "4d", 0, 0.3454, 0.9937], ["Zn", "2b", 0, 0.5, 0.2685], ["Zn", "8e", 0.2497, 0.252, 0.2413]], "relaxed_in": "r²SCAN", "before_relaxation": {"source": "a calculated one from the Alexandria database", "space_group": "Imm2", "cell": {"a": 5.244, "b": 9.172, "c": 9.305}, "sites": [["Mg", "2a", 0, 0, 0], ["Ag", "2a", 0, 0, 0.3454], ["Ag", "2a", 0, 0, 0.6524], ["Ag", "2b", 0, 0.5, 0.7163], ["Ag", "4d", 0, 0.3042, 0.4871], ["Ag", "4d", 0, 0.3426, 0.9925], ["Zn", "2b", 0, 0.5, 0.2648], ["Zn", "8e", 0.2496, 0.2518, 0.24]]}}, "notes_on_the_results": {"notes": ["No lower state came from starting with parallel spins."]}, "run_times": {"relaxation_and_ground_state": ["The learned potential PET-MAD, first guess at the structure, which DFT may not use (13 atoms): 9 s on 4 vCPUs (AMD EPYC).", "r²SCAN single point, 4 runs (13 atoms): from 16 s to 37 s (both of those: 160 k-points, spin-polarised, light settings) on 4 vCPUs (AMD EPYC), summing to 99 s.", "r²SCAN single point (13 atoms, 500 k-points): 16 s on 16 vCPUs (AMD EPYC).", "r²SCAN relaxation, 2 runs (13 atoms, 5 steps): 20 s (160 k-points) and 29 s (500 k-points) on 16 vCPUs (AMD EPYC).", "r²SCAN single point with band energies (13 atoms, 256 k-points, bands at 228 k-points): 28 s on 16 vCPUs (AMD EPYC).", "Together these used 32 vCPU-minutes."]}}